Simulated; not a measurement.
{"formula": "Nb3SiB", "space_group": "Cmcm", "property": "optical response and colour of a metal", "method": {"name": "r²SCAN", "program": "dft", "known_error": "In our tests on 21 metals, its reflectance near 633 nm missed the measured one by 4 percentage points in the median, but by 19 to 28 in copper, TiN and AuAl₂, and in an earlier test by 38 in VN."}, "notes": ["The spectrum is that of independent particles, without local fields or spin–orbit coupling. The free electrons' damping isn't calculated, but taken as 0.1 eV. The transitions between bands are smeared by 0.1 eV, and their lifetimes, which would smooth peaks and dips, are left out.", "A reflectance is a flat surface's at normal incidence, and the colour is that of its mirror reflection in daylight. They and ε are means over polarisations. The film is free-standing and has that mean ε, and the sunlight is AM1.5G. The sphere is far smaller than the wavelength, and a value for a range is a mean over photon energy.", "The lowest plasmon is taken as the first energy at which ε₁ rises through zero with an ε₂ under 2, or under 5 if that zero is sharp. The strongest peak of energy loss can lie far higher. Over 8 eV ε₁ often grazes zero, so the plasmon can be many eV wide, and another zero could have counted. Its energy hasn't been tested against measurement."], "structure": {"cell": {"a": 3.399, "b": 10.356, "c": 8.471}, "sites": [["Nb", "4c", 0, 0.058, 0.25], ["Nb", "8f", 0, 0.3608, 0.0563], ["Si", "4c", 0, 0.7481, 0.25], ["B", "4a", 0, 0, 0]], "relaxed_in": "r²SCAN", "starting_structure": "a calculated one from the Open Quantum Materials Database"}, "values": {"unscreened_plasma_energy_of_free_electrons_eV": 2.97, "least_unscreened_plasma_energy_over_polarisations_eV": 2.82, "polarisation_of_plasmon_and_onset": "none, as they are those of the mean ε", "lowest_plasmon_eV": 20.3, "interband_onset_eV": null, "reflectance_percent": {"450 nm": 48, "550 nm": 50, "633 nm": 52, "650 nm": 52}, "permittivity_at_633_nm": {"ε1": 4.1, "ε2": 21}, "interband_ε2": {"0.5 eV": 56, "0.75 eV": 44, "1 eV": 42, "1.25 eV": 34, "1.5 eV": 27, "2 eV": 21, "3 eV": 17, "5 eV": 11}, "colour_CIELAB": {"L*": 76, "a*": 1, "b*": 2, "C*": 2}, "sunlight_absorbed_by_an_opaque_piece_percent": 44, "daylight_through_a_10_nm_film_percent": 23, "width_of_hyperbolic_range_eV": 0.0, "absorption_of_a_small_sphere_in_water_um2_per_um3": {"400 to 700 nm": 12, "700 to 1350 nm": 4.6}, "mean_interband_ε2_from_800_to_2500_nm": 40}, "ground_state": {"method": "r²SCAN", "program": "dft", "energy_above_hull_meV_per_atom": 105, "magnetic_order": "none"}, "notes_on_the_results": {"notes": ["The free electrons' plasma energy is 2.97 eV (3.1 along a, 3.0 along b and 2.8 along c). The mean ε₁ first rises through zero at 0.56 eV, but with an ε₂ of 56 that is too damped to count as a plasmon. The lowest zero that is sharp, or has little loss, is the plasmon at 20.30 eV.", "The mean ε₂ of the transitions between bands is already over 1 at 0.3 eV, the lowest energy that is looked at, so no onset is given. A clear window, in which it stays under 1 just above the plasmon, is looked for only where the plasmon lies under 5 eV.", "At 633 nm, depending on the polarisation, it reflects 51% along a, 56% along b and 50% along c, a contrast of 6 points.", "The absorption of a small sphere of it in water has no strong, clear peak between 0.5 and 5 eV, but rises to 45 μm² per μm³ by 5 eV. The sphere's plasmon needs ε₁ near −3.5 and a small ε₂.", "From 5.02 eV to 5.64 eV, ε₁ is negative for one polarisation and positive for another, and that is the widest of several such stretches. But to count as hyperbolic it has to be larger in size than ε₂ in both, and no such range is 0.05 eV wide. Within that stretch it comes nearest at 5.52 eV, where ε is −0.27 + 11i along a, −1.4 + 11i along b and 0.83 + 10i along c."]}, "run_times": {"this_property": ["r²SCAN single point with independent-particle optics (10 atoms, 432 k-points, 216-point k-mesh for the optics, 124 bands, k·p interpolation between the k-points): 1.7 min on 4 vCPUs (Intel Xeon)."]}}